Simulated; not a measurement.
{"property": "XPS core-level shifts at a defect", "host": "Hf₀.₅Zr₀.₅O₂ in hafnia's polar orthorhombic form, with Hf and Zr in alternate (001) planes", "formula": "HfZrO4", "space_group": "Pc", "defect": "Pt on a site of Hf", "symbol": "Pt_Hf(-4)", "charge": -4, "series": ["Core-level shifts of Pt in Hf₀.₅Zr₀.₅O₂ in hafnia's polar orthorhombic form, with Hf and Zr in alternate (001) planes", "Core-level shifts of the host's atoms around a guest on a site of Hf in Hf₀.₅Zr₀.₅O₂ in hafnia's polar orthorhombic form, with Hf and Zr in alternate (001) planes"], "method": "Every value is calculated by DFT, and not measured, in the plane-wave PAW program VASP 6.6.1. The cell has 144 sites, on a lattice from r²SCAN in our DFT code, with one mean-value k-point, a cutoff of 410 eV and the PAW files Hf_sv_GW, O, Pt and Zr_sv. The start is the lowest state of this charge in an earlier search of many sites, shapes and spins, in r²SCAN and HSE06. Its relaxation is in the meta-GGA r²SCAN, as a closed shell. That state's bonds, charges and core levels are used to choose at most three atoms, within 5.5 Å of the defect. On that structure, r²SCAN, the screened hybrid HSE06 and the GGA PBEsol give each one's binding energy as the difference of two total energies (ΔSCF), without and with a whole core hole. Its electron leaves the cell, the valence electrons relax, and the atoms and the other core electrons are held. The hole has no spin, and there is no spin–orbit coupling. Such an energy holds a constant of the PAW file, so only its shift is given, from a reference in the same supercell. Our own code aligns each cell with the perfect one by its far atoms' core levels, and takes out the potential of a charged defect's images, as Kumagai and Oba's point charges (Phys. Rev. B 89, 195205) in the crystal's calculated static permittivity. Bader charges are from critic2, with the smooth valence density summed in the whole density's basins, so they can differ from all-electron ones. The warm-ups start from neutral atoms' density, which in a charged cell draws a harmless warning from VASP's mixer (BRMIX).", "definitions": "A positive shift is to a higher binding energy. It's that between two peaks of one sample, with one Fermi level, in the limit of few defects. A defect that moves the Fermi level also moves all the peaks together, which isn't counted. A charged defect's own potential is counted, with no screening by free carriers or by a nearby defect of the other sign. The initial-state part is from the Kohn–Sham core level in the ground state, and the screening part is the rest, which is negative where the electrons screen the hole better than at the reference. The final state is the one that an SCF with a closed shell reached, and there are no satellites, widths or intensities. Few atoms lie beside a dilute defect, so a shift doesn't show that its peak could be seen. A small v is a vacancy.", "lab_check": "This method missed its lab check, whose mark was a mean miss of 25%. On 36 shifts of a host's atom with one or two known bonds changed, r²SCAN's mean miss was 0.63 eV, or 56% of the measured shifts' mean size (59% in HSE06 and 52% in PBEsol). Of the 34 that were measured at 0.3 eV or more, it gave 33 the right sign and 1 almost no shift, but it gave the smaller shift of Si–H in silicon the wrong sign. All are lines of O, C, Si, Ge or As, so no metal's line was checked, and none was measured at a lone defect in a bulk crystal. They are of the same bond at a surface, at an interface or in a film, where its strain, screening and charge differ. Our shift was too large in 13 of the 14 where our defect was charged (mostly O–H), and too small in 15 of the 22 where it was neutral. On 6 shifts between two forms of a guest, mostly in heavily doped or implanted samples, r²SCAN's mean miss was 2.55 eV (89%), with every sign right. Most of that miss is from two shifts in SiO₂ between forms of opposite charge, which it made about 2.5 times too large.", "known_error": "In our tests in r²SCAN, a cell about twice as large moved 35 shifts at 16 charged defects by a mean 0.02 eV (1.5% of their mean size) and at most 0.08, and 12 shifts at 6 neutral ones by a mean 0.04 eV (6%) and at most 0.15, at a deep defect in silicon. A cutoff of 600 eV with harder PAW files for the light elements moved 20 shifts by a mean 0.01 eV (0.7%). Like atoms' core levels in the perfect cells differ by up to 0.04 eV, and mostly by under 0.01, so a shift of under 0.1 eV means little. Searching 47 defects again, with three times the random moves, found a state that was over 0.1 eV lower at 5 of their 154 stable charges (3%), all in oxides.", "notes": ["In our tests on a few gas molecules, this PAW file for Hf, with its frozen core, made Hf 4f shifts from the HfO₂ molecule's line about 0.3 eV (19%) larger than all-electron ΔSCF's in PySCF."], "lines": [{"line": "Pt 4f", "atom": "Pt1", "which": "the defect's own Pt", "neighbours_in_r²SCAN": "3 O at 2.03 to 2.40 Å, 1 Hf at 2.61 Å and 2 Zr at 2.73 to 2.89 Å", "Bader_charge_in_r²SCAN_e": 0.03, "against": "the line of Pt_Hf(-2) in the same crystal", "shift_eV": {"r²SCAN": -2.02, "HSE06": -2.34, "PBEsol": -1.87}, "agreement_between_methods": "The three methods agree on the sign. They span 0.47 eV, or 23% of their mean size.", "parts_in_r²SCAN_eV": {"initial_state": -1.75, "screening": -0.27}, "alignment_and_images_included_in_r²SCAN_eV": -0.27, "reference_sites_in_r²SCAN": [{"neighbours": "4 O at 1.98 to 2.05 Å and 1 Zr at 2.86 Å", "Bader_charge_e": 0.84}]}, {"line": "O 1s", "atom": "O3", "which": "the O whose bonds the defect changes most, or one of several such, which is on or near a site of its own, 2.0 Å from the nearest part of the defect", "neighbours_in_r²SCAN": "1 Pt at 2.03 Å, 2 Zr at 2.06 to 2.57 Å, 1 Hf at 2.10 Å and 2 O at 2.52 to 2.53 Å", "Bader_charge_in_r²SCAN_e": -1.2, "against": "the line of O on the same kind of site in the perfect crystal", "shift_eV": {"r²SCAN": -0.41, "HSE06": -0.45, "PBEsol": -0.31}, "shift_from_the_mean_line_of_all_its_sites_eV": {"r²SCAN": -0.63, "HSE06": -0.69, "PBEsol": -0.53}, "agreement_between_methods": "The three methods agree on the sign. They span 0.14 eV, or 36% of their mean size.", "parts_in_r²SCAN_eV": {"initial_state": -0.19, "screening": -0.22}, "alignment_and_images_included_in_r²SCAN_eV": -0.55, "reference_sites_in_r²SCAN": [{"share": 0.25, "neighbours": "2 Hf at 2.12 to 2.24 Å and 2 Zr at 2.15 to 2.26 Å", "Bader_charge_e": -1.34, "shift_from_the_mean_eV": 0.21}, {"share": 0.25, "neighbours": "2 Hf at 2.13 to 2.25 Å and 2 Zr at 2.13 to 2.26 Å", "Bader_charge_e": -1.34, "shift_from_the_mean_eV": 0.23}, {"is_this_atom's": true, "share": 0.25, "neighbours": "2 Hf at 2.04 to 2.13 Å and 1 Zr at 2.17 Å", "Bader_charge_e": -1.32, "shift_from_the_mean_eV": -0.22}, {"share": 0.25, "neighbours": "2 Zr at 2.04 to 2.16 Å and 1 Hf at 2.13 Å", "Bader_charge_e": -1.32, "shift_from_the_mean_eV": -0.22}]}, {"line": "Hf 4f", "atom": "Hf9", "which": "the Hf whose bonds the defect changes most, or one of several such, which is on or near a site of its own, 2.6 Å from the nearest part of the defect", "neighbours_in_r²SCAN": "7 O at 2.10 to 2.38 Å and 1 Pt at 2.61 Å", "Bader_charge_in_r²SCAN_e": 2.55, "against": "the line of Hf in the perfect crystal", "shift_eV": {"r²SCAN": -0.87, "HSE06": -0.89, "PBEsol": -0.82}, "agreement_between_methods": "The three methods agree on the sign. They span 0.07 eV, or 8% of their mean size.", "parts_in_r²SCAN_eV": {"initial_state": -0.64, "screening": -0.23}, "alignment_and_images_included_in_r²SCAN_eV": -0.53, "reference_sites_in_r²SCAN": [{"neighbours": "7 O at 2.04 to 2.25 Å", "Bader_charge_e": 2.66}]}], "structure_in_r²SCAN": {"shape": "One Pt lies between the sites, with 3 O at 2.03 to 2.40 Å, 1 Hf at 2.61 Å and 2 Zr at 2.73 to 2.89 Å. A 7-fold site of Hf is empty, 1.26 Å from the Pt. Of the host's other atoms, these have drawn together: Zr–O from 3.23 to 2.57 Å and O–Hf from 3.44 to 2.69 Å.", "largest_force_eV_per_Å": 0.03, "triplet_above_the_closed_shell_at_this_structure_and_k_point_eV": 3.03, "nearest_and_most_shifted_atoms": {"columns": "atom, x, y and z (Å from the defect's middle), Bader charge (e), and initial-state shift (eV; Hf 4f, O 1s, Pt 4f and Zr 3d) from its own site in the perfect crystal, or for one of the defect's own atoms from its reference", "rows": ["Pt1 0.347 0.463 0.247 +0.03 -1.75", "O2 -0.075 0.248 2.218 -1.18 +0.05", "O3 1.293 0.913 -1.492 -1.20 -0.19", "O4 -1.453 1.197 -1.167 -1.24 -0.92", "O5 -1.879 -1.506 1.052 -1.27 -1.18", "O6 0.863 -1.937 -1.613 -1.31 -1.06", "O7 0.953 -2.065 1.152 -1.28 -1.16", "O8 -2.085 -1.637 -1.631 -1.27 -1.01", "Hf9 2.242 2.212 -0.141 +2.55 -0.64", "Zr10 1.883 -0.489 2.290 +2.55 -0.92", "Zr11 -0.676 2.201 2.313 +2.58 -0.51", "O12 2.792 1.316 1.743 -1.34 -0.51", "O13 0.928 3.346 1.066 -1.34 -0.53", "O14 -2.502 1.296 1.605 -1.32 -0.49", "O15 0.633 3.345 -1.482 -1.34 -0.73", "Zr16 -0.670 -2.760 -2.716 +2.66 -0.63", "Hf17 -2.979 -2.793 -0.228 +2.64 -0.73"]}, "references": {"Pt_Hf(-2)": "One Pt lies 0.87 Å from a 7-fold site of Hf, with 4 O at 1.98 to 2.05 Å and 1 Zr at 2.86 Å."}, "primitive_cell_Å": ["0.0000 5.0511 0.0000", "-0.0077 0.0000 5.0781", "5.2654 0.0000 -0.0080"], "supercell_matrix": [[-2, 1, -1], [1, -2, -1], [-1, -2, 1]], "nearest_image_Å": 12.5}, "run_times": ["r²SCAN relaxation in VASP, with core levels and a triplet's single point, 2 runs (144 atoms): 1,100 to 1,552 s each on 16 vCPUs (AMD EPYC).", "r²SCAN relaxation of the perfect cell in VASP, with core levels (144 atoms): 748 s on 16 vCPUs (AMD EPYC).", "r²SCAN single point in VASP, and its Bader charges in critic2, 3 runs (144 atoms): 243 to 317 s each on 16 vCPUs (AMD EPYC).", "r²SCAN single points without a core hole and with each, in VASP, from a semilocal warm-up, 4 runs (144 atoms): 438 to 1,104 s each on 16 vCPUs (AMD EPYC, Intel Xeon).", "HSE06 single point without a core hole, in VASP, from a semilocal warm-up, 3 runs (144 atoms): 1,276 to 1,670 s each on 16 vCPUs (AMD EPYC, Intel Xeon).", "HSE06 single point with a core hole, in VASP, from a semilocal warm-up, 9 runs (144 atoms): 953 to 1,825 s each on 16 vCPUs (AMD EPYC, Intel Xeon).", "PBEsol single points without a core hole and with each, in VASP, from a semilocal warm-up, 4 runs (144 atoms): 208 to 628 s each on 16 vCPUs (AMD EPYC).", "PBEsol single point without a core hole, in VASP, from a semilocal warm-up (144 atoms): 122 s on 16 vCPUs (AMD EPYC)."]}